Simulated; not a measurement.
{"formula": "TlBaTaSe4", "space_group": "P2_1/m", "property": "relaxed structure and formation energy", "method": {"name": "r²SCAN+rVV10", "program": "our DFT code"}, "notes": ["A learned potential took the relaxation's first steps, and DFT finished it. No distortion of lower symmetry was looked for, except any that an order of spins or orbitals brings, so the crystal may be unstable against one.", "The values with spin–orbit coupling rest on a further run, with no atom moved. All the others leave it out. In our tests on six compounds, our DFT code and VASP differed by 0.01 eV per atom on average in the coupling's effect on the formation energy.", "The hull is built from a list of measured and predicted phases of these elements, in the same method. Most of those were relaxed by a learned potential and then loosely by DFT, which in a few left the potential's cell as it was.", "In our tests the cohesive energies of 22 transition metals missed by 0.4 eV per atom on average, and a compound carries its elements' errors in proportion.", "Without spin–orbit coupling, which lowers free atoms of Tl, Pb, Bi and Po, the cohesive energy is too high.", "A label such as Se1 counts that element's sites, in the structure's order.", "Our list of phases has no other structure of this formula, so none was compared.", "The gap in r²SCAN+rVV10 is typically 20 to 30% too narrow, by our tests."], "values": {"formation_energy_eV_per_atom": -1.24, "energy_above_hull_meV_per_atom": 13, "cohesive_energy_eV_per_atom": 4.63, "band_gap_eV": 2.28, "gap_is_direct": false, "least_direct_gap_eV": 2.31, "density_g_per_cm3": 6.15, "volume_Å3_per_atom": 32.34, "magnetic_order": "none", "formation_energy_with_spin_orbit_eV_per_atom": -1.217, "band_gap_with_spin_orbit_eV": 2.18, "least_direct_gap_with_spin_orbit_eV": 2.27, "dimensions_of_bonding": 3, "is_polar": false, "nearest_neighbours_Å": {"Ta–Se": 2.38, "Ba–Se": 3.27, "Tl–Se": 3.36}, "neighbours": {"Tl": "8 Se at 3.36 to 3.70 Å", "Ba": "8 Se at 3.27 to 3.72 Å [1 more Se at 4.22 Å]", "Ta": "4 Se (1 at 2.38, 2 at 2.39 and 1 at 2.40 Å) [TaSe₄ tetrahedron, angles 103 to 112°]", "Se1": "1 Ta at 2.40 Å, 3 Ba (1 at 3.35 and 2 at 3.72 Å) and 1 Tl at 3.53 Å", "Se2": "1 Ta at 2.38 Å, 1 Ba at 3.27 Å and 3 Tl (1 at 3.36 and 2 at 3.70 Å)", "Se3": "1 Ta at 2.39 Å, 2 Ba at 3.33 and 3.44 Å and 2 Tl at 3.39 and 3.42 Å"}, "shortest_distances_of_other_pairs_Å": {"Ba–Ta": 3.86, "Tl–Ta": 3.98}, "lowest_mixture_of_other_formulas": [{"formula": "Ba3Ta2Se8", "space_group": "P2", "share_of_atoms": 0.619, "formation_energy_eV_per_atom": -1.608, "structure_is_by_analogy": true}, {"formula": "Tl3TaSe4", "space_group": "I-43m", "share_of_atoms": 0.381, "formation_energy_eV_per_atom": -0.677, "structure_is_from": "the Materials Project"}], "energy_above_that_mixture_meV_per_atom": 13}, "structure": {"cell": {"a": 7.328, "b": 7.162, "c": 9.066, "beta": 107.91}, "sites": [["Tl", "2e", 0.2223, 0.25, 0.4311], ["Ba", "2e", 0.2703, 0.25, 0.9529], ["Ta", "2e", 0.6996, 0.25, 0.7911], ["Se", "2e", 0.8733, 0.25, 0.0628], ["Se", "2e", 0.9071, 0.25, 0.6338], ["Se", "4f", 0.4863, 0.511, 0.734]], "relaxed_in": "r²SCAN+rVV10", "before_relaxation": {"source": "a guess, made by putting other elements into another crystal's structure, and relaxing or resizing it with learned potentials", "space_group": "P2_1/m", "cell": {"a": 7.382, "b": 7.214, "c": 9.18, "beta": 107.35}, "sites": [["Tl", "2e", 0.229, 0.25, 0.4348], ["Ba", "2e", 0.2692, 0.25, 0.9515], ["Ta", "2e", 0.7032, 0.25, 0.7921], ["Se", "2e", 0.8732, 0.25, 0.06], ["Se", "2e", 0.9118, 0.25, 0.6374], ["Se", "4f", 0.4924, 0.5102, 0.7389]]}}, "notes_on_the_results": {"notes": ["Through its 8 Se, Tl shares faces with 2 Ba, edges with 4 Tl, 2 Ba and 3 Ta, and corners with 2 Tl, 4 Ba and 2 Ta. Through its 8 Se, Ba shares faces with 2 Tl, edges with 2 Tl, 4 Ba and 4 Ta, and corners with 4 Tl and 2 Ba. Through its 4 Se, Ta shares edges with 3 Tl and 4 Ba, and corners with 2 Tl.", "The formation energy is relative to hcp Tl, bcc Ba, bcc Ta and trigonal Se.", "The relaxed crystal is itself among the listed phases, one built by analogy with a form of KBaTaSe₄.", "No moments survive from a start with parallel spins.", "The band gap is indirect, from a point near k = (0.27, 0, 0.07) to Γ. At their nearest, the two edges' k-points lie 0.26 Å⁻¹ apart. The least direct gap lies at Γ. Here k is in the reciprocal axes of the conventional cell."], "on_the_method": {"known_error": "On compounds with a large volume per atom in our tests, it missed measured formation enthalpies by 0.06 eV per atom and volumes by 1.7% on average. Its competing phases and elements may have used any of our builds. Put on one zero, their energies agreed within 0.13 meV per atom in nine of ten, but about one magnetic run in fifty ended in another state."}}, "run_times": {"relaxation_and_ground_state": ["The learned potential PET-MAD, first guess at the structure, which DFT may not use (14 atoms): 15 s on 4 vCPUs (AMD EPYC).", "Our DFT code, r²SCAN+rVV10 single point, 2 runs (14 atoms): 7 s (18 k-points) and 18 s (24 k-points, spin-polarised) on 4 vCPUs (AMD EPYC).", "Our DFT code, r²SCAN+rVV10 relaxation, 2 runs (14 atoms): 8 s (90 k-points, 2 steps) and 10 s (24 k-points, 9 steps) on 16 vCPUs (AMD EPYC).", "Our DFT code, r²SCAN+rVV10 single point with band energies, 2 runs (14 atoms, 24 k-points): 6 s (bands at 16 k-points) and 24 s (bands at 74 k-points) on 16 vCPUs (AMD EPYC).", "Our DFT code, r²SCAN+rVV10+SOC single point with band energies (14 atoms, 18 k-points, bands at 12 k-points): 16 s on 16 vCPUs (Intel Xeon).", "Together these used 20 vCPU-minutes."]}}